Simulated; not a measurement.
{"formula": "HfGeO4", "space_group": "I4_1/a", "property": "the elastic constants, and the bulk, shear and Young's moduli", "method": {"name": "small strains, starting from the crystal as relaxed in revPBE", "program": "our DFT code", "run_in": "revPBE", "as_run": ["Our DFT code strained the relaxed crystal, in revPBE."], "in_general": "The cell is strained slightly along each independent direction, its atoms are relaxed, and the elastic constants are read from the stresses, in the ground state's own method and magnetic order. The moduli are Hill's means for a dense polycrystal at 0 K. They say how a perfect crystal gives at first, and nothing of when it yields or breaks. Our DFT code, VASP or ABINIT gives the forces and stresses, and our own scripts fit the constants to them. Outside our DFT code they also relax the atoms, and they correct VASP's stress for its cutoff."}, "notes": ["Our DFT code strained the relaxed crystal, in revPBE."], "structure": {"origin_choice": 2, "cell": {"a": 4.922, "c": 10.725}, "sites": [["Hf", "4a", 0, 0.25, 0.125], ["Ge", "4b", 0, 0.25, 0.625], ["O", "16f", 0.1744, 0.0192, 0.2938]], "relaxed_in": "revPBE", "starting_structure": "a measured one from the Crystallography Open Database"}, "values": {"bulk_modulus_in_GPa": 198, "shear_modulus_in_GPa": 84, "Young's_modulus_in_GPa": 220}, "notes_on_the_results": {"notes": ["Elastic constants in GPa (atoms relaxed under strains of about 1%, x along a and y in the plane of a and b): C₁₁ = 382, C₁₂ = 156, C₁₃ = 118, C₃₃ = 268, C₄₄ = 62.7, C₆₆ = 95.7, C₁₆ = 20.3.", "A polycrystal, by Hill's mean: bulk modulus 198 GPa, shear modulus 83.6 GPa, Young's modulus 220 GPa, Poisson's ratio 0.31."]}, "run_times": {"this_calculation": ["Our DFT code, revPBE relaxation in a fixed cell for the elastic constants, 3 runs (12 atoms, 144 k-points): from 5 s (1 step) to 15 s (4 steps) on 4 vCPUs (AMD EPYC), summing to 35 s.", "Our DFT code, revPBE relaxation in a fixed cell for the elastic constants, 2 runs (12 atoms, 144 k-points, 5 steps): 13 to 24 s each on 16 vCPUs (Intel Xeon).", "Together these used 12 vCPU-minutes."]}}